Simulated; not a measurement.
{"formula": "Rb4IO5", "space_group": "I4", "property": "band gap", "method": {"name": "HSE06, without phonons or spin–orbit coupling, but for the values that name the coupling", "program": "dft", "known_error": "We have no test on such magnets, and in our tests on 44 magnetic insulators of 3d metals HSE06 missed the measured gap by 0.7 eV on average."}, "notes": ["Whether the gap is direct is judged in the zone of the magnetic cell, which is twice as large as the crystal's primitive cell and folds its bands.", "That is with the moments along c, and is only an estimate, since a magnet's band edges may be other states in the two methods.", "The remaining notes are on the crystal's structure and ground state.", "r²SCAN can choose the wrong magnetic order, or give one to a crystal that really has none."], "caution": "The crystal's structure or ground state is in some doubt; see the notes after the results.", "structure": {"cell": {"a": 8.378, "c": 5.81}, "sites": [["Rb", "8c", 0.089, 0.2976, 0], ["I", "2a", 0, 0, 0.4857], ["O", "2a", 0, 0, 0.1692], ["O", "8c", 0.0744, 0.2212, 0.5059]], "relaxed_in": "r²SCAN", "starting_structure": "a calculated one from the Alexandria database"}, "values": {"band_gap_eV": 1.74, "gap_type": "indirect", "least_direct_gap_eV": 1.88, "band_gap_with_spin_orbit_eV": 1.73, "sizes_of_the_largest_moments_within_atomic_spheres_μB": {"O": 0.17}}, "ground_state": {"method": "r²SCAN", "program": "dft", "energy_above_hull_meV_per_atom": 63, "band_gap_eV": 0.93, "band_gap_with_spin_orbit_eV": 0.92, "magnetic_order": "antiferromagnetic", "kind_of_order_is_decided_in_this_method": false}, "notes_on_the_results": {"notes": ["The gap with spin–orbit coupling is HSE06's, less the 0.01 eV that the coupling takes from the gap in r²SCAN on this structure.", "The remaining notes are on the crystal's structure and ground state.", "The magnetic order is undecided, since the lowest states are too close to rank with confidence.", "The gap depends on the order: in r²SCAN and on the same k-points, another state, with a net moment of 1.0 μB per formula unit, has a gap that is 0.29 eV narrower."]}, "run_times": {"this_property": ["HSE06 single point with band energies (20 atoms, 24 k-points, bands at 4 k-points, spin-polarised): 63 s on 16 vCPUs (Intel Xeon)."]}}